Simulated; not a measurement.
{"formula": "AlSnO(BO3)", "space_group": "Pnma", "property": "band gap under pressure", "method": {"name": "r²SCAN, from cells of slightly less and more volume with the shape and atoms relaxed, at 0 K", "program": "dft", "known_error": "In our tests of r²SCAN on nine mostly stiff crystals without moments, the gap's dE/d ln V was on average 1.0 eV from the measured one and its dE/dP 7 meV per GPa, though a soft crystal's error per GPa can be many times that."}, "notes": ["The slopes leave out spin–orbit coupling, which can change them.", "The remaining notes are on the crystal's structure and ground state.", "The gap in r²SCAN is typically 20 to 30% too narrow, by our tests."], "caution": "Some of these results are doubtful; see the notes after them.", "structure": {"cell": {"a": 7.226, "b": 5.69, "c": 7.746}, "sites": [["Al", "4a", 0, 0, 0], ["Sn", "4c", 0.0933, 0.25, 0.3618], ["B", "4c", 0.2743, 0.25, 0.7646], ["O", "4c", 0.1572, 0.25, 0.9034], ["O", "4c", 0.4009, 0.25, 0.3808], ["O", "8d", 0.1637, 0.5419, 0.1928]], "relaxed_in": "r²SCAN", "starting_structure": "a guess, made by putting other elements into another crystal's structure, and relaxing or resizing it with learned potentials"}, "values": {"gap_slope_with_pressure_meV_per_GPa": null, "gap_slope_with_log_volume_eV": null, "least_direct_gap_slope_with_log_volume_eV": 9.02, "hydrostatic_bulk_modulus_GPa": 94.9}, "ground_state": {"method": "r²SCAN", "program": "dft", "energy_above_hull_meV_per_atom": 0, "band_gap_eV": 3.13, "band_gap_with_spin_orbit_eV": 3.11, "magnetic_order": "none"}, "notes_on_the_results": {"notes": ["With 2% less and more volume (steps of 0.02 in ln V), and the shape and atoms relaxed, the pressure changes by +2.00 and −1.80 GPa, which is a bulk modulus of 94.9 GPa. Each 1% of volume changes a by 0.54%, b by 0.18% and c by 0.28%.", "The r²SCAN gap changes by −181 meV when squeezed and by +163 meV when stretched. Those make no single slope, as the bottom of the conduction bands moves to another k-point when stretched. The squeezed side alone gives a dE/d ln V of 9.06 eV and the stretched side 8.17, and neither counts as a result.", "The least direct gap changes by −181 meV when squeezed and by +180 meV when stretched, so its dE/d ln V is 9.02 eV and its dE/dP is −95.0 meV per GPa."]}, "run_times": {"this_property": ["r²SCAN relaxation in a fixed cell, 6 runs (28 atoms, 120 k-points): from 15 s (1 step) to 31 s (6 steps) on 16 vCPUs (AMD EPYC), summing to 2.2 min.", "r²SCAN single point with band energies, 3 runs (28 atoms, 36 k-points): from 9 s to 12 s (both of those: bands at 47 k-points) on 16 vCPUs (AMD EPYC), summing to 32 s.", "Together these used 43 vCPU-minutes."]}}